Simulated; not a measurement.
{"formula": "K2Pb(SO4)2", "space_group": "R-3m", "property": "point defect", "of": {"defect": "interstitial H"}, "method": {"name": "r²SCAN supercell at one k-point, searched from several starting structures in PBEsol, corrected for its size, and set against HSE06's band edges", "program": "VASP 6.6.1, with our DFT code for the band edges and the permittivity, and pydefect 0.10.1 for the correction", "known_error": "Hydrogen's levels were 0.07 eV from measured ones on average in eight semiconductors, though in wide gaps it came out deep where a shallow state is also seen; formation energies were 0.5 eV off for Schottky and Frenkel pairs, nearly all in halides, and a like calculation of neutral oxygen vacancies was 0.8 eV off."}, "notes": ["Charges from +1 to −1 were calculated, in a supercell of 78 atoms whose images lie 10.9 Å apart. There, at one mean-value k-point, away from Γ, VASP relaxed eleven defect structures with PBEsol, and then, with r²SCAN, the best at each charge that the defect held. A relaxation stops, often at its first step in the second functional, once it is predicted to gain under 4 meV more in the first or 8 meV in the second, and that gain is counted. One that runs out of steps may have up to 50 meV left. The size correction (after Kumagai and Oba) uses a static permittivity of 8 to 45 by axis.", "Only its likeliest places were calculated, so a lower one may have been missed. Only the nearest neighbours are listed, so longer bonds may be left out. In such a compound of Pb, HSE06's gap may be too wide as well as too narrow, and the levels' depths err with it. The edges' error also passes into the formation energies of charged states, and of those with a shallow or localised carrier.", "The remaining notes are on the crystal's structure and ground state.", "The gap in r²SCAN is typically 20 to 30% too narrow, by our tests.", "With spin–orbit coupling a gap in r²SCAN is usually too narrow, so it needn't be nearer the real one than the gap without."], "caution": "The crystal's structure or ground state is in some doubt; see the notes after the results.", "structure": {"cell": {"a": 5.495, "c": 20.831}, "sites": [["K", "6c", 0, 0, 0.2019], ["Pb", "3a", 0, 0, 0], ["S", "6c", 0, 0, 0.4022], ["O", "6c", 0, 0, 0.3315], ["O", "18h", 0.1471, 0.8529, 0.5734]], "relaxed_in": "r²SCAN", "starting_structure": "a measured one from the Crystallography Open Database"}, "values": {"host_band_gap_eV": 6.07, "stable_charges": [1, -1], "transition_levels": [{"charges": "+1/-1", "above_valence_band_eV": 4.17, "below_conduction_band_eV": 1.89}], "formation_energy_with_fermi_level_at_valence_band_top_eV": {"+1": -1.65, "0": 3.36, "-1": 6.7}, "formation_energy_with_fermi_level_in_mid_gap_eV": 1.38, "growth_for_these_energies": {"favours_the_defect": "most", "chemical_potentials_from_elements_at_0_K_eV": {"H": -0.71}, "in_equilibrium_with": ["H₂ gas at 1000 K and 1 bar"]}}, "ground_state": {"method": "r²SCAN", "program": "our DFT code", "energy_above_hull_meV_per_atom": 0, "magnetic_order": "none"}, "notes_on_the_results": {"notes": ["Aligned by the mean electrostatic potential, HSE06's valence-band top lies 0.67 eV below r²SCAN's, and its conduction-band bottom 0.25 eV above r²SCAN's, whose gap is 5.15 eV with the supercell's settings. These values leave out spin–orbit coupling, which narrows the ground state's gap by 0.72 eV. Unless it is said below, a deep level stays put while those edges move, so its depth changes by that edge's shift.", "The level (+1/−1) takes more than one electron at once (negative U), and there the charge 0 lies 0.83 eV higher.", "At a charge of +1, it has 2 O at 1.11 to 1.34 Å. At a charge of −1, it has 1 Pb at 1.87 Å, 1 O at 2.25 Å, 2 S at 2.50 to 2.56 Å and 1 K at 2.68 Å, and one O atom has moved 0.8 Å away from it.", "H₂ is taken as no richer than at 1000 K and 1 bar, and all else is at 0 K. Steam and hydrogen's other gaseous compounds are counted only as solids at 0 K, so in a crystal that hydrogen reduces easily the true formation energy is higher. With the Fermi level less than 1.65 eV above the valence-band top its energy is below zero, so it would form until it had pushed the Fermi level back.", "The remaining notes are on the crystal's structure and ground state.", "Learned potentials relaxed some other structures of this formula and put them higher, and DFT didn't calculate them, so one may still be lower."]}, "run_times": {"this_property": ["Our DFT code, r²SCAN single point, 2 runs (13 atoms): 7 s (108 k-points) and 9 s (245 k-points) on 4 vCPUs (AMD EPYC).", "Our DFT code, HSE06 single point with band energies (13 atoms, 36 k-points, bands at 3 k-points): 33 s on 16 vCPUs (AMD EPYC).", "Our DFT code, r²SCAN single point with band energies (13 atoms, 108 k-points, bands at 4 k-points): 6 s on 4 vCPUs (AMD EPYC).", "Our DFT code, r²SCAN DFPT Γ-point phonons, permittivity and Born charges with their ground state (13 atoms, 108 k-points, further k-points of its own for the field's response): 24 s on 16 vCPUs (AMD EPYC).", "pydefect, finite-size charge corrections, 11 runs: 2 to 4 s each on 4 vCPUs, summing to 29 s.", "Its runs, timed or not, include those on the perfect crystal, and any on an element, but not those behind its hull of competing phases."]}}